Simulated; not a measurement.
{"formula": "Ag2MgSiTe4", "space_group": "I-42m", "property": "Pockels effect", "method": {"name": "r²SCAN perturbation theory for χ⁽²⁾, the Raman tensors and the Born charges, and r²SCAN+rVV10 finite displacements for the vibrations at Γ, in a clamped cell at 0 K and at low optical frequency", "program": "The DFT code, with our own scripts for combining those by Veithen, Gonze and Ghosez's formula", "known_error": "In our tests on three crystals whose gaps in r²SCAN are under 1.5 eV, CdSe's r was 0.9 times the measured one, GaAs's 1.4 times, and CuCl's had the wrong sign."}, "notes": ["r is in Voigt's notation, with x, y and z along a, b and c. Symmetry gives the entries that aren't listed, and all change sign in the inverted crystal.", "Each largest value is over all polarisations of the light and directions of the field. The field's sense, which isn't given, is the one that makes r positive, and its parts' signs follow that.", "A field E changes the refractive index n by −n³rE/2.", "The values leave out spin–orbit coupling.", "The remaining notes are on the crystal's structure and ground state.", "r²SCAN+rVV10 puts Cu's and Ag's filled d levels too high, so such a compound's gap is typically 0.6 to 1.1 eV too narrow, and can close.", "With spin–orbit coupling a gap in r²SCAN+rVV10 is usually too narrow, so it needn't be nearer the real one than the gap without."], "structure": {"cell": {"a": 6.27, "c": 12.535}, "sites": [["Ag", "4d", 0, 0.5, 0.25], ["Mg", "2a", 0, 0, 0], ["Si", "2b", 0, 0, 0.5], ["Te", "8i", 0.2297, 0.2297, 0.3799]], "relaxed_in": "r²SCAN+rVV10", "starting_structure": "a calculated one, made by putting other elements into a structure from the Materials Project or the Crystallography Open Database and relaxing it with the learned potential PET-OMat"}, "values": {"largest_r_pm_per_V": 5.77, "largest_n3r_pm_per_V": 130, "largest_n3r_over_the_permittivity_along_the_field_pm_per_V": 13.2, "of_the_largest_r": {"light_polarised": "at θ = 58° from z and φ = 45° from x", "field": "at θ = 49° from z and φ = 45° from x", "electrons_part_pm_per_V": 5.81, "ions_part_pm_per_V": -0.04, "clamped_permittivity_along_the_field": 9.84, "vibrations_that_give_most": [{"frequency_cm-1": 140, "part_pm_per_V": 0.51, "kinetic_energy": "63% on Te and 37% on Ag"}, {"frequency_cm-1": 227, "part_pm_per_V": -0.3, "kinetic_energy": "87% on Mg and 13% on Te"}]}, "r_pm_per_V": {"r63": 5.3, "r41": 4.82}, "electrons_parts_pm_per_V": {"r63": 5.39, "r41": 4.82}, "ions_parts_pm_per_V": {"r63": -0.09, "r41": 0.01}, "refractive_indices_for_light_polarised": {"across c": 2.772, "along c": 2.932}}, "ground_state": {"method": "r²SCAN+rVV10", "program": "dft", "energy_above_hull_meV_per_atom": 30, "magnetic_order": "none"}, "notes_on_the_results": {"notes": ["The electrons' response keeps r²SCAN's own gap, which is about 1.0 eV on its k-mesh, though a mesh can miss the band edges. The cell is clamped, as above its acoustic resonances, so the part that a piezoelectric strain adds is left out.", "The product n³r is largest for about the same light and field as r.", "The ratio of n³r to the clamped permittivity along the field is largest for about the same light and field as r."]}, "run_times": {"this_property": ["r²SCAN DFPT Raman tensors and χ⁽²⁾ with their ground state (8 atoms, 4×4×4 k-mesh, 8×8×8 k-mesh for the density and further k-points of its own for the field's response): 9.7 min on 16 vCPUs (Intel Xeon).", "r²SCAN+rVV10 finite-difference Γ-point phonons with their ground state (8 atoms, 5×5×5 k-mesh): 6 s on one H100 GPU.", "r²SCAN DFPT permittivity and Born charges with their ground state (8 atoms, 5×5×5 k-mesh, 5×5×5 k-mesh for the density and further k-points of its own for the field's response): 1.8 min on 4 vCPUs (Intel Xeon 6975P-C).", "Together these used 2.7 vCPU-hours and 6 s of an H100."]}}